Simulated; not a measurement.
{"formula": "TlUSbO6", "space_group": "Imma", "property": "effective masses", "method": {"name": "r²SCAN without spin–orbit coupling or phonons, as the bare bands' conductivity masses, averaged over each edge's carriers at 300 K", "program": "The DFT code and BoltzTraP2 26.3.1"}, "notes": ["A carrier's mass is the harmonic mean over directions.", "The distance to the next band is the least at one k-point, among the states within 0.1 eV of the edge.", "A density-of-states mass gives the effective density of states at 300 K, and can lie under the conductivity mass where a band isn't parabolic.", "Values are capped at 50 mₑ. A heavier mass is only rough, and the interpolation's noise can make it far too light.", "In reality an actinide's 5f bands are much changed by spin–orbit coupling and by correlation, which are left out, so the figures for any edge that is made of them are only a rough guide.", "Coordinates of k are in the reciprocal axes of the conventional cell.", "The remaining notes are on the crystal's structure and ground state.", "Where empty 5f levels set the gap, that in r²SCAN can be far narrower than a hybrid functional's, and we haven't tested it against measurement.", "With spin–orbit coupling a gap in r²SCAN is usually too narrow, so it needn't be nearer the real one than the gap without."], "caution": "Some of these results are doubtful; see the notes after them.", "values": {"electron_mass_mₑ": 21, "electron_masses_by_direction_mₑ": {"along b": 11, "along a": 20, "along c": "over 50"}, "electron_density_of_states_mass_mₑ": 16, "effective_density_of_conduction_states_at_300_K_per_cm3": 1.6e+21, "conduction_bottom_at": "zone-boundary point k = (0.5, 0, 0.5)", "distance_to_the_next_conduction_band_eV": 0.0, "hole_mass_mₑ": 2.3, "hole_masses_by_direction_mₑ": {"along b": 1.4, "along a": 2.7, "along c": 4.9}, "hole_density_of_states_mass_mₑ": 4.7, "effective_density_of_valence_states_at_300_K_per_cm3": 2.5e+20, "valence_top_at": "zone-boundary point k = (0, 0.5, 0.5)", "distance_to_the_next_valence_band_eV": 0.03}, "structure": {"cell": {"a": 7.35, "b": 7.9, "c": 10.759}, "sites": [["Tl", "4e", 0, 0.25, 0.5582], ["U", "4a", 0, 0, 0], ["Sb", "4c", 0.25, 0.25, 0.25], ["O", "4e", 0, 0.25, 0.3157], ["O", "4e", 0, 0.25, 0.9344], ["O", "16j", 0.1982, 0.0729, 0.1242]], "relaxed_in": "r²SCAN", "starting_structure": "a calculated one from the Alexandria database"}, "ground_state": {"method": "r²SCAN", "program": "dft", "energy_above_hull_meV_per_atom": 12, "magnetic_order": "none"}, "notes_on_the_results": {"notes": ["Electrons, whose edge lies at the zone-boundary point k = (0.5, 0, 0.5): 10.9 mₑ along b, 19.5 along a and 610 along c, with a harmonic mean of 20.7. Their density-of-states mass, with all bands and valleys, is 16.0 mₑ. At the edge's own wavevector, the next band lies 0.14 eV higher. Among the states within 0.1 eV of the edge, that vertical distance falls to zero.", "HSE06 puts the conduction bottom at zone-boundary point k = (0, 0, 1), so the electrons' masses may differ from these."], "on_the_method": {"known_error": "We have no test on bands as narrow as its electrons', whose masses depend strongly on the functional, and whose real carriers often hop as small polarons."}}, "run_times": {"this_property": ["r²SCAN single point with band energies, 5 runs (18 atoms, 3×3×3 k-mesh): from 10 s (bands at 38 k-points) to 27 s (bands at 320 k-points) on 16 vCPUs, summing to 79 s.", "r²SCAN single point with band energies (18 atoms, 3×3×3 k-mesh, bands at 1 k-point): 13 s on 4 vCPUs (Intel Xeon).", "BoltzTraP2, band interpolation and Boltzmann transport (18 atoms, 8 bands, 496 irreducible k-points): 6 s on 4 vCPUs (AMD EPYC).", "Together these used 22 vCPU-minutes."]}}